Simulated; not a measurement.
{"formula": "Cu3NbS4", "space_group": "P-43m", "property": "point defect", "of": {"defect": "Nb on Cu's site"}, "method": {"name": "HSE06 supercell at one k-point, with the atoms held where r²SCAN left them after a search in PBEsol, and corrected for its size", "program": "VASP 6.6.1, with our DFT code for the band gap and the permittivities, and pydefect 0.10.1 for the correction", "known_error": "This sort of defect wasn't checked systematically, but donors' levels deeper than 0.1 eV were 0.3 eV from measured ones on average, and anion vacancies' 0.5 eV."}, "notes": ["Where Nb has a partly filled d or f shell, its levels are less sure, since its structures and spins are r²SCAN's, and a hybrid too can misplace such a shell.", "Only the nearest neighbours are listed, so longer bonds may be left out.", "The remaining notes are on the crystal's structure and ground state.", "r²SCAN puts Cu's and Ag's filled d levels too high, so such a compound's gap is typically 0.6 to 1.1 eV too narrow, and can close."], "caution": "Some of these results are doubtful; see the notes after them.", "values": {"host_band_gap_eV": 2.63, "stable_charges": [1, 0, -1], "transition_levels": [{"charges": "+1/0", "above_valence_band_eV": 1.06, "below_conduction_band_eV": 1.57}, {"charges": "0/-1", "above_valence_band_eV": 2.17, "below_conduction_band_eV": 0.46}]}, "structure": {"cell": {"a": 5.485}, "sites": [["Cu", "3c", 0, 0.5, 0.5], ["Nb", "1b", 0.5, 0.5, 0.5], ["S", "4e", 0.2568, 0.2568, 0.2568]], "relaxed_in": "r²SCAN", "starting_structure": "a measured one from the Crystallography Open Database"}, "ground_state": {"method": "r²SCAN", "program": "our DFT code", "energy_above_hull_meV_per_atom": 0, "magnetic_order": "none"}, "notes_on_the_results": {"notes": ["Charges from +4 to −2 were calculated, in a supercell of 48 atoms whose images lie 9.5 Å apart. There, at one mean-value k-point, away from Γ, VASP relaxed 20 defect structures with PBEsol, and then, with r²SCAN, the best at each charge that the defect held. A relaxation stops, often at its first step in the second functional, once it is predicted to gain under 4 meV more in the first or 8 meV in the second, and that gain is counted. One that runs out of steps may have up to 50 meV left. The size correction (after Kumagai and Oba) uses a static permittivity of 6.4.", "VASP then ran HSE06 on five of the defect's structures and on the perfect cell, with the atoms held. Those are the states that were stable in r²SCAN or might become so, and the hybrid hasn't tested any other charge. The valence-band top is the perfect cell's highest level, moved by r²SCAN's step from its k-point to the true top, and the gap of 2.6 eV is HSE06's by our DFT code.", "As the Fermi level rises through the gap, the defect's charge goes from +1 to 0, then −1. (+1/0) lies 1.06 eV above the valence-band top and 1.57 eV below the conduction-band bottom. (0/−1) lies 2.17 eV above the valence-band top and 0.46 eV below the conduction-band bottom.", "Counting from the valence-band top, the study from r²SCAN's energies, in the same gap, has (+2/+1) at 0.36 eV; (+1/0) at 1.28 eV; (0/−1) at 2.17 eV.", "At a charge of +1, with one unpaired electron and 81% of the atoms' spin on three Nb, it has 4 S at 2.43 Å and 2 Nb at 2.85 Å, where Cu had 4 S at 2.35 Å and 2 Nb at 2.74 Å. At a charge of 0, it has 4 S at 2.43 Å and 2 Nb at 2.86 Å, where Cu had 4 S at 2.35 Å and 2 Nb at 2.74 Å. At a charge of −1, with one unpaired electron and 73% of the atoms' spin on one Nb, it has 4 S at 2.43 Å and 2 Nb at 2.87 Å, where Cu had 4 S at 2.35 Å and 2 Nb at 2.74 Å.", "HSE06 often makes so wide a gap too narrow, by a few tenths of an eV or, in the widest, by over 2 eV, so levels may lie further from one edge or both than is given, and one just inside the true gap may be missed."]}, "run_times": {"this_property": ["Our DFT code, r²SCAN single point (8 atoms, 54 k-points): 7 s on 4 vCPUs (AMD EPYC).", "Our DFT code, HSE06 single point with band energies (8 atoms, 54 k-points, bands at 5 k-points): 41 s on 16 vCPUs (AMD EPYC).", "Our DFT code, r²SCAN single point with band energies (8 atoms, 108 k-points, bands at 4 k-points): 8 s on 4 vCPUs (AMD EPYC).", "Our DFT code, r²SCAN DFPT Γ-point phonons, permittivity and Born charges with their ground state (8 atoms, 5×5×5 k-mesh, further k-points of its own for the field's response): 19 s on 16 vCPUs (AMD EPYC).", "pydefect, finite-size charge corrections, 23 runs: 2 to 3 s each on 4 vCPUs, summing to 68 s.", "Its runs, timed or not, include those on the perfect crystal, and the semilocal search for the defect's structures."]}}